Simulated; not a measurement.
{"property": "XPS core-level shifts at a defect", "host": "monoclinic HfO₂", "formula": "HfO2", "space_group": "P2_1/c", "defect": "S on a site of O next to Zr on a site of Hf", "symbol": "S_O–Zr_Hf(+2)", "charge": 2, "series": ["Core-level shifts of S in monoclinic HfO₂", "Core-level shifts of Zr in monoclinic HfO₂", "Core-level shifts of the host's atoms around a guest on a site of O next to Zr on a site of Hf in monoclinic HfO₂"], "method": "Every value is calculated by DFT, and not measured, in the plane-wave PAW program VASP 6.6.1. The cell has 144 sites, on a lattice from r²SCAN in our DFT code, with one mean-value k-point, a cutoff of 410 eV and the PAW files Hf_sv_GW, O, S_GW and Zr_sv. The start is the lowest state of this charge in an earlier search of many sites, shapes and spins, in r²SCAN and HSE06. Its relaxation is in the meta-GGA r²SCAN, as a closed shell. That state's bonds, charges and core levels are used to choose at most three atoms, within 5.5 Å of the defect. On that structure, r²SCAN, the screened hybrid HSE06 and the GGA PBEsol give each one's binding energy as the difference of two total energies (ΔSCF), without and with a whole core hole. Its electron leaves the cell, the valence electrons relax, and the atoms and the other core electrons are held. The hole has no spin, and there is no spin–orbit coupling. Such an energy holds a constant of the PAW file, so only its shift is given, from a reference in the same supercell. Our own code aligns each cell with the perfect one by its far atoms' core levels, and takes out the potential of a charged defect's images, as Kumagai and Oba's point charges (Phys. Rev. B 89, 195205) in the crystal's calculated static permittivity. Bader charges are from critic2, with the smooth valence density summed in the whole density's basins, so they can differ from all-electron ones. The warm-ups start from neutral atoms' density, which in a charged cell draws a harmless warning from VASP's mixer (BRMIX).", "definitions": "A positive shift is to a higher binding energy. It's that between two peaks of one sample, with one Fermi level, in the limit of few defects. A defect that moves the Fermi level also moves all the peaks together, which isn't counted. A charged defect's own potential is counted, with no screening by free carriers or by a nearby defect of the other sign. The initial-state part is from the Kohn–Sham core level in the ground state, and the screening part is the rest, which is negative where the electrons screen the hole better than at the reference. The final state is the one that an SCF with a closed shell reached, and there are no satellites, widths or intensities. Few atoms lie beside a dilute defect, so a shift doesn't show that its peak could be seen. A small v is a vacancy.", "lab_check": "This method missed its lab check, whose mark was a mean miss of 25%. On 36 shifts of a host's atom with one or two known bonds changed, r²SCAN's mean miss was 0.63 eV, or 56% of the measured shifts' mean size (59% in HSE06 and 52% in PBEsol). Of the 34 that were measured at 0.3 eV or more, it gave 33 the right sign and 1 almost no shift, but it gave the smaller shift of Si–H in silicon the wrong sign. All are lines of O, C, Si, Ge or As, so no metal's line was checked, and none was measured at a lone defect in a bulk crystal. They are of the same bond at a surface, at an interface or in a film, where its strain, screening and charge differ. Our shift was too large in 13 of the 14 where our defect was charged (mostly O–H), and too small in 15 of the 22 where it was neutral. On 6 shifts between two forms of a guest, mostly in heavily doped or implanted samples, r²SCAN's mean miss was 2.55 eV (89%), with every sign right. Most of that miss is from two shifts in SiO₂ between forms of opposite charge, which it made about 2.5 times too large.", "known_error": "In our tests in r²SCAN, a cell about twice as large moved 35 shifts at 16 charged defects by a mean 0.02 eV (1.5% of their mean size) and at most 0.08, and 12 shifts at 6 neutral ones by a mean 0.04 eV (6%) and at most 0.15, at a deep defect in silicon. A cutoff of 600 eV with harder PAW files for the light elements moved 20 shifts by a mean 0.01 eV (0.7%). Like atoms' core levels in the perfect cells differ by up to 0.04 eV, and mostly by under 0.01, so a shift of under 0.1 eV means little. Searching 61 defects again, with three times the random moves, found a lower state at 7 of their 183 stable charges (4%).", "notes": ["In our tests on a few gas molecules, the frozen core of this PAW file for S made S 2p shifts about 6% larger than all-electron ΔSCF's in PySCF."], "lines": [{"line": "S 2p", "atom": "S1", "which": "the defect's own S", "neighbours_in_r²SCAN": "1 O at 1.71 Å, 1 Zr at 2.50 Å and 4 Hf at 2.51 to 3.34 Å", "Bader_charge_in_r²SCAN_e": -0.11, "against": "the line of S_O(0) in the same crystal", "shift_eV": {"r²SCAN": 3.13, "HSE06": 3.28, "PBEsol": 2.96}, "agreement_between_methods": "The three methods agree on the sign. They span 0.32 eV, or 10% of their mean size.", "parts_in_r²SCAN_eV": {"initial_state": 3.09, "screening": 0.04}, "alignment_and_images_included_in_r²SCAN_eV": 0.39, "reference_sites_in_r²SCAN": [{"neighbours": "5 Hf at 2.37 to 3.18 Å and 8 O at 2.68 to 3.00 Å", "Bader_charge_e": -1.11}]}, {"line": "Zr 3d", "atom": "Zr2", "which": "the defect's own Zr", "neighbours_in_r²SCAN": "6 O at 2.03 to 2.28 Å and 1 S at 2.50 Å", "Bader_charge_in_r²SCAN_e": 2.56, "against": "the line of Zr_Hf(0) in the same crystal", "shift_eV": {"r²SCAN": 0.3, "HSE06": 0.33, "PBEsol": 0.27}, "agreement_between_methods": "The three methods agree on the sign. They span 0.06 eV, or 20% of their mean size.", "parts_in_r²SCAN_eV": {"initial_state": 0.5, "screening": -0.2}, "alignment_and_images_included_in_r²SCAN_eV": 0.44, "reference_sites_in_r²SCAN": [{"neighbours": "7 O at 2.05 to 2.26 Å", "Bader_charge_e": 2.66}]}, {"line": "O 1s", "atom": "O3", "which": "the O whose bonds the defect changes most, or one of several such, which is on or near a site of its own, 1.7 Å from the nearest part of the defect", "neighbours_in_r²SCAN": "1 S at 1.71 Å, 2 Hf at 2.15 to 2.24 Å and 1 Zr at 2.28 Å", "Bader_charge_in_r²SCAN_e": -1.19, "against": "the line of O on the same kind of site in the perfect crystal", "shift_eV": {"r²SCAN": 2.55, "HSE06": 2.64, "PBEsol": 2.4}, "shift_from_the_mean_line_of_all_its_sites_eV": {"r²SCAN": 2.3, "HSE06": 2.39, "PBEsol": 2.17}, "agreement_between_methods": "The three methods agree on the sign. They span 0.24 eV, or 9% of their mean size.", "parts_in_r²SCAN_eV": {"initial_state": 2.75, "screening": -0.2}, "alignment_and_images_included_in_r²SCAN_eV": 0.46, "reference_sites_in_r²SCAN": [{"share": 0.5, "neighbours": "4 Hf at 2.14 to 2.25 Å", "Bader_charge_e": -1.35, "shift_from_the_mean_eV": 0.24}, {"is_this_atom's": true, "share": 0.5, "neighbours": "3 Hf at 2.04 to 2.14 Å", "Bader_charge_e": -1.29, "shift_from_the_mean_eV": -0.24}]}], "structure_in_r²SCAN": {"shape": "One S lies between the sites, with 1 O at 1.71 Å, 1 Zr at 2.50 Å and 2 Hf at 2.51 to 2.60 Å. One Zr lies on a 7-fold site of Hf, with 6 O at 2.03 to 2.28 Å and 1 S at 2.50 Å. A 3-fold site of O is empty, 1.34 Å from the S and 2.30 Å from the Zr. Those two atoms are 2.50 Å apart. The empty site of O is of kind 2 of 2, which has 3 Hf at 2.04 to 2.14 Å in the perfect crystal.", "largest_force_eV_per_Å": 0.03, "triplet_above_the_closed_shell_at_this_structure_and_k_point_eV": 2.83, "nearest_and_most_shifted_atoms": {"columns": "atom, x, y and z (Å from the defect's middle), Bader charge (e), and initial-state shift (eV; Hf 4f, O 1s, S 2p and Zr 3d) from its own site in the perfect crystal, or for one of the defect's own atoms from its reference", "rows": ["S1 0.314 0.850 0.613 -0.11 +3.09", "Zr2 -0.819 -1.302 0.041 +2.56 +0.50", "O3 0.197 -0.334 1.842 -1.19 +2.75", "O4 -1.379 -2.627 -1.390 -1.34 +0.64", "O5 1.068 -2.081 0.280 -1.30 +0.60", "O6 -1.771 -2.646 1.276 -1.33 +0.74", "O7 -1.643 -0.057 -1.566 -1.36 +0.72", "O8 -2.279 0.014 1.091 -1.35 +0.37", "Hf9 -0.281 1.161 -2.657 +2.62 +0.56", "Hf10 2.502 1.604 -0.351 +2.57 +0.45", "O11 1.483 2.076 -2.155 -1.30 +0.60", "O12 1.183 3.180 0.240 -1.27 +0.35", "Hf13 -1.181 1.200 2.710 +2.63 +0.55", "O14 0.911 -0.410 -3.173 -1.31 +0.43", "O15 0.590 2.239 2.972 -1.28 +0.37", "O16 2.961 0.052 1.030 -1.34 +0.48", "O17 3.892 2.709 -1.388 -1.33 +0.58", "O18 -0.891 2.576 -3.984 -1.33 +0.59"]}, "references": {"S_O(0)": "One S lies 0.70 Å from a 3-fold site of O, with 4 Hf at 2.37 to 3.05 Å and 8 O at 2.68 to 3.00 Å. The site of O that holds S is of kind 2 of 2, which has 3 Hf at 2.04 to 2.14 Å in the perfect crystal.", "Zr_Hf(0)": "One Zr lies on a 7-fold site of Hf, with 7 O at 2.05 to 2.26 Å."}, "primitive_cell_Å": ["5.1136 0.0000 -0.0068", "0.0000 5.1816 0.0000", "-0.8647 0.0000 5.2237"], "supercell_matrix": [[-1, 2, -1], [1, 2, 1], [2, -1, -1]], "nearest_image_Å": 12.4}, "run_times": ["r²SCAN relaxation in VASP, with core levels and a triplet's single point, 3 runs (144 atoms): 491 to 862 s each on 16 vCPUs (AMD EPYC, Intel Xeon).", "r²SCAN relaxation of the perfect cell in VASP, with core levels and Bader charges (144 atoms): 341 s on 16 vCPUs (AMD EPYC).", "r²SCAN single point in VASP, and its Bader charges in critic2, 4 runs (144 atoms): 203 to 348 s each on 16 vCPUs (AMD EPYC, Intel Xeon).", "r²SCAN single points without a core hole and with each, in VASP, from a semilocal warm-up, 4 runs (144 atoms): 305 to 891 s each on 16 vCPUs (AMD EPYC, Intel Xeon).", "HSE06 single point without a core hole, in VASP, from a semilocal warm-up, 4 runs (144 atoms): 1,096 to 2,156 s each on 16 vCPUs (AMD EPYC, Intel Xeon).", "HSE06 single point with a core hole, in VASP, from a semilocal warm-up, 7 runs (144 atoms): 1,254 to 2,304 s each on 16 vCPUs (AMD EPYC, Intel Xeon).", "PBEsol single points without a core hole and with each, in VASP, from a semilocal warm-up, 4 runs (144 atoms): 185 to 549 s each on 16 vCPUs (AMD EPYC).", "PBEsol single point without a core hole, in VASP, from a semilocal warm-up (144 atoms): 222 s on 16 vCPUs (AMD EPYC)."]}